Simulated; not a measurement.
{"formula": "Ti8Al4CN3", "space_group": "P-3m1", "property": "orbital make-up of the electronic states", "method": {"name": "r²SCAN, with Löwdin's projections of the states", "program": "our DFT code", "known_error": "In our tests on 61 crystals, our DFT code and VASP agreed within 0.05 eV on a centre and 1 point on a share nine times in ten, but another choice of orbitals often changes a share by 10 to 60% of itself, and typically moves a centre by 0.1 eV, or by 0.3 for an early metal's d and 0.7 for a metal's p."}, "notes": ["Our DFT code projects the states on free atoms' orbitals, made orthogonal by Löwdin's method, and our own script averages over energy, so counts and shares are approximate.", "A shell's centre is the mean energy of the middle 80% of its filled states, over all its element's atoms, and its marks are the means around their 10% and 90% points. Its count includes its share of the bonds, so a formally empty shell has one too.", "What a shell has below the lowest energy that is counted, as in the 2s bands of N, O and F, is left out, so its count can be short.", "Energies are from the Fermi level, and states are counted down to −12 eV. A shell may have gaps between its marks, so its centre is a mean and needn't be a level. Weight in a distant band can pull a mark far out, and the centre too.", "Densities of states are of both spins, and are converged to about 5%, except beside narrow peaks and in dips. Those at the Fermi level are averaged over about 0.1 eV, so beside a steep edge they take in its tail.", "The rest of the states lies in shells that aren't named, such as most elements' outer s, or in no orbital, as between the atoms. Most metals' empty p shells aren't projected on, so their neighbours' counts and shares take in part of that weight."], "structure": {"cell": {"a": 2.997, "c": 27.257}, "sites": [["Ti", "2d", "1/3", "2/3", 0.0428], ["Ti", "2d", "1/3", "2/3", 0.2089], ["Ti", "2d", "1/3", "2/3", 0.5425], ["Ti", "2d", "1/3", "2/3", 0.7062], ["Al", "2d", "1/3", "2/3", 0.3758], ["Al", "2d", "1/3", "2/3", 0.8734], ["C", "1a", 0, 0, 0], ["N", "1b", 0, 0, 0.5], ["N", "2c", 0, 0, 0.2512]], "relaxed_in": "r²SCAN", "starting_structure": "a calculated one from the Materials Project"}, "values": {"filled_shells": {"Ti 3d": {"electrons_per_atom": 2.8, "centre_eV": -2.4, "lower_mark_eV": -5.9, "upper_mark_eV": -0.4}, "Al 3p": {"electrons_per_atom": 2.4, "centre_eV": -2.85, "lower_mark_eV": -6.6, "upper_mark_eV": -1.0}, "C 2p": {"electrons_per_atom": 3.3, "centre_eV": -3.47, "lower_mark_eV": -4.9, "upper_mark_eV": -2.2}, "N 2p": {"electrons_per_atom": 4.1, "centre_eV": -5.5, "lower_mark_eV": -6.7, "upper_mark_eV": -4.5}}, "states_at_the_fermi_level_per_eV_per_atom": 0.45, "mean_states_per_eV_per_atom_in_ranges_from_the_fermi_level": {"−1.5 to 0 eV": 0.54, "−0.3 to 0 eV": 0.44, "0 to 0.3 eV": 0.4, "0 to 1.5 eV": 0.57}, "shares_at_the_fermi_level_percent": {"Ti 3d": 84, "Al 3p": 8, "N 2p": 2, "the rest": 6}, "states_at_the_fermi_level_per_eV_per_atom_of_its_element": {"Ti 3d": 0.76, "Al 3p": 0.14, "C 2p": 0.027, "N 2p": 0.037}}, "ground_state": {"method": "r²SCAN", "program": "our DFT code", "energy_above_hull_meV_per_atom": 3, "magnetic_order": "none"}, "notes_on_the_results": {"notes": ["Within 1.5 eV of the Fermi level the density of states, per eV and atom and averaged over about 0.1 eV, is highest (1.10) at +1.35 eV. Within 1.5 eV of the Fermi level it is lowest (0.36) at −0.50 eV."]}, "run_times": {"this_property": ["Our DFT code, r²SCAN single point with density of states (16 atoms, 588 k-points, 1,875-point k-mesh for the density of states): 24 s on 16 vCPUs (AMD EPYC)."]}}